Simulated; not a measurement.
{"formula": "CaBi4O9", "space_group": "P2/c", "property": "Seebeck coefficient against doping and temperature", "of": {"carriers": "electrons"}, "method": {"name": "Boltzmann equation at a constant relaxation time, on r²SCAN's bands with spin–orbit coupling", "program": "The DFT code and BoltzTraP2 26.3.1", "known_error": "In our only tests with gaps over 1 eV in r²SCAN, on three oxides and TiCoSb, whose gaps reach 2.2 eV, it fell short of all 14 measured coefficients, typically by a third. Our checks add no k-points between the lines that a note describes, so a value can occasionally be off by several times what they show, above all where many bands cross near an edge, as in a supercell."}, "notes": ["Each mass is that of one parabolic band with as many electrons and the same conductivity or Seebeck coefficient.", "The values without an axis are for grains of all orientations side by side. In so low a symmetry the axes are the conductivity's principal ones, which are found anew at each doping and temperature.", "While one sign of carrier conducts, the coefficient depends on how the relaxation time changes with energy, and not on its length. The second set of values has scattering in proportion to the density of states, which in doped crystals missed measurements by more, nearly always falling short, and sometimes had the wrong sign.", "The highest power factor is sought among the dopings of 10¹⁷ to 10²¹ per cm³ that give the coefficient the carriers' own sign, and leave the Fermi level within 0.5 eV of the gap.", "Doping only moves the Fermi level in the static crystal's bands, which is crude at 10²¹ per cm³. Phonon drag and polarons are left out, and whether the crystal can be so doped or so heated isn't calculated.", "The remaining notes are on the crystal's structure and ground state.", "The gap in r²SCAN is typically 20 to 30% too narrow, by our tests."], "values": {"net_doping_per_cm3": [1e+18, 1e+19, 1e+20, 1e+21], "seebeck_coefficient_microvolt_per_K": {"300 K": [-529, -332, -150, -57], "600 K": [-638, -440, -250, -105], "900 K": [-701, -510, -315, -144]}, "seebeck_coefficient_with_scattering_by_density_of_states_microvolt_per_K": {"300 K": [-481, -284, -101, 41], "600 K": [-566, -368, -175, -15], "900 K": [-630, -434, -239, -74]}, "seebeck_coefficient_by_axis_microvolt_per_K": {"best conducting": {"300 K": [-527, -330, -148, -40], "600 K": [-628, -430, -239, -85], "900 K": [-684, -494, -299, -125]}, "second": {"300 K": [-527, -330, -147, -53], "600 K": [-633, -436, -245, -115], "900 K": [-708, -512, -318, -166]}, "third": {"300 K": [-555, -358, -174, -126], "600 K": [-701, -503, -314, -146], "900 K": [-744, -561, -363, -153]}}, "conductivity_over_relaxation_time_1e18_per_ohm_m_s": {"300 K": [0.026, 0.26, 2.5, 13], "600 K": [0.019, 0.18, 1.7, 11], "900 K": [0.013, 0.13, 1.2, 9.0]}, "conductivity_over_relaxation_time_by_axis_1e18_per_ohm_m_s": {"best conducting": {"300 K": [0.046, 0.46, 4.3, 22], "600 K": [0.031, 0.31, 2.9, 17], "900 K": [0.02, 0.2, 1.9, 13]}, "second": {"300 K": [0.027, 0.27, 2.5, 12], "600 K": [0.018, 0.18, 1.7, 10], "900 K": [0.012, 0.12, 1.2, 9.1]}, "third": {"300 K": [0.0062, 0.062, 0.65, 6.0], "600 K": [0.0061, 0.061, 0.61, 5.6], "900 K": [0.0057, 0.056, 0.55, 4.8]}}, "undoped_seebeck_coefficient_microvolt_per_K": {"900 K": -272}, "undoped_seebeck_coefficient_with_scattering_by_density_of_states_microvolt_per_K": {"900 K": -626}, "undoped_seebeck_coefficient_by_axis_microvolt_per_K": {"best conducting": {"900 K": -211}, "second": {"900 K": -701}, "third": {"900 K": null}}, "undoped_conductivity_over_relaxation_time_1e18_per_ohm_m_s": {"900 K": 0.0016}, "undoped_conductivity_over_relaxation_time_by_axis_1e18_per_ohm_m_s": {"best conducting": {"900 K": 0.0026}, "second": {"900 K": 0.0011}, "third": {"900 K": 0.00098}}, "undoped_carriers_of_each_sign_per_cm3": {"900 K": 8.1e+16}, "fermi_level_above_the_conduction_band_bottom_eV": {"300 K": [-0.1, -0.04, 0.04, 0.18], "600 K": [-0.26, -0.14, -0.02, 0.15], "900 K": [-0.46, -0.28, -0.1, 0.11]}, "conductivity_mass_in_electron_masses": {"300 K": [1.1, 1.1, 1.1, 2.1], "600 K": [1.5, 1.5, 1.6, 2.6], "900 K": [2.2, 2.2, 2.3, 3.1]}, "seebeck_mass_in_electron_masses": {"300 K": [1.3, 1.3, 1.3, 1.9], "600 K": [1.5, 1.5, 1.6, 1.9], "900 K": [1.8, 1.8, 1.8, 1.9]}, "highest_power_factor_over_relaxation_time_1e10_W_per_m_K2_s": {"300 K": 5.6, "600 K": 13, "900 K": 19}, "doping_at_that_power_factor_per_cm3": {"300 K": 1e+20, "600 K": 4e+20, "900 K": 7e+20}, "seebeck_coefficient_at_that_power_factor_microvolt_per_K": {"300 K": -148, "600 K": -154, "900 K": -172}, "gap_of_these_bands_eV": 1.39}, "structure": {"cell": {"a": 8.248, "b": 5.712, "c": 11.406, "beta": 129.98}, "sites": [["Ca", "2e", 0, 0.2399, 0.25], ["Bi", "4g", 0.202, 0.2992, 0.0497], ["Bi", "4g", 0.3882, 0.2491, 0.8541], ["O", "2f", 0.5, 0.4274, 0.25], ["O", "4g", 0.1062, 0.4219, 0.6372], ["O", "4g", 0.1792, 0.0747, 0.1744], ["O", "4g", 0.2694, 0.047, 0.9523], ["O", "4g", 0.2896, 0.4846, 0.4449]], "relaxed_in": "r²SCAN", "starting_structure": "a calculated one from the Materials Project"}, "ground_state": {"method": "r²SCAN", "program": "dft", "energy_above_hull_meV_per_atom": 26, "magnetic_order": "none"}, "notes_on_the_results": {"notes": ["The bands have a gap of 1.39 eV, against a gap of 1.44 eV without spin–orbit coupling.", "Within 0.3 eV of their bottom, the conduction bands have minima at the zone-boundary point k = (0.5, 0, 0) (one valley) and at the zone-boundary point k = (0.5, 0.5, 0) (one valley, 0.17 eV higher). Here k is in the reciprocal axes of the conventional cell. Valleys with a barrier of under 15 meV between them count as one. Where two bands cross, the interpolation can make the crossing look like a valley.", "The sums count the calculated bands' states within 1.2 eV of the band edges, with BoltzTraP2's limit on the Fermi function's argument (fd._FD_XMAX) set to 60. For the second set, our script finds the mean squared velocity at each energy in bins of 0.005 meV, on up to eight randomly shifted k-meshes.", "BoltzTraP2 interpolated the bands from 987 k-points that symmetry leaves distinct, and misses further points near the edges by about 1 meV. The crystal's lattice planes lie up to 8.7 Å apart, so each k-point near a band edge was put on a line of 16 across the zone, at right angles to those planes. As a check, the sums were repeated with lines of half as many, and with a Fourier series that is smoother from one line to the next, each time with other random shifts. That changes the given tables of Seebeck coefficients and conductivities by 2% or less, with a coefficient's size taken as at least 86 μV/K and at most 500. Any that it changes by over 5%, or doesn't give, is null, as is an axis's coefficient wherever its conductivity is. So is any mass or power factor that rests on one, or itself changes by over 10%, or whose best doping isn't settled.", "The undoped values hang on the gap, and the coefficient above all on the assumption that electrons and holes have the same relaxation time. At 900 K they hold only for a perfect crystal, since a real one's defects can outnumber so few carriers. At 300 and 600 K so few carriers cross the gap that they aren't given."]}, "run_times": {"this_property": ["r²SCAN+SOC single point with band energies, 3 runs (28 atoms, 24 k-points): from 41 s (bands at 33 k-points) to 2.6 min (bands at 148 k-points) on 16 vCPUs (AMD EPYC), summing to 4.4 min.", "r²SCAN+SOC single point with band energies, 5 runs (28 atoms, 24 k-points, bands at 161 k-points): 2.4 to 18 min each on 16 vCPUs (Intel Xeon), summing to 36 min.", "BoltzTraP2, band interpolation and Boltzmann transport, 3 runs (28 atoms, 18 bands): from 11 s (501 irreducible k-points) to 13 s (987 irreducible k-points) on 4 vCPUs (AMD EPYC), summing to 36 s.", "BoltzTraP2, band interpolation and search for valleys (28 atoms, 18 bands, 188 irreducible k-points): 2 s on 4 vCPUs (AMD EPYC).", "Together these used 11 vCPU-hours."]}}